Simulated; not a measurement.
{"formula": "Ta4Rh5Zn", "space_group": "P4/mmm", "property": "orbital make-up of the electronic states", "method": {"name": "r²SCAN, with Löwdin's projections of the states", "program": "our DFT code", "known_error": "In our tests on 61 crystals, our DFT code and VASP agreed within 0.05 eV on a centre and 1 point on a share nine times in ten, but another choice of orbitals often changes a share by 10 to 60% of itself, and typically moves a centre by 0.1 eV, or by 0.3 for an early metal's d and 0.7 for a metal's p."}, "notes": ["Our DFT code projects the states on free atoms' orbitals, made orthogonal by Löwdin's method, and our own script averages over energy, so counts and shares are approximate.", "A shell's centre is the mean energy of the middle 80% of its filled states, over all its element's atoms, and its marks are the means around their 10% and 90% points. Its count includes its share of the bonds, so a formally empty shell has one too.", "In our tests against measurement (in arXiv:1505.05245 and arXiv:2007.11150), r²SCAN put the d states of Zn and Cd 1.6 to 3.2 eV too high.", "Energies are from the Fermi level, and states are counted down to −12 eV, or −17 for Ta 5d and Zn 3d. A shell may have gaps between its marks, so its centre is a mean and needn't be a level. Weight in a distant band can pull a mark far out, and the centre too.", "Densities of states are of both spins, and are converged to about 5%, except beside narrow peaks and in dips. Those at the Fermi level are averaged over about 0.1 eV, so beside a steep edge they take in its tail.", "The rest of the states lies in shells that aren't named, such as most elements' outer s, or in no orbital, as between the atoms. Most metals' empty p shells aren't projected on, so their neighbours' counts and shares take in part of that weight.", "These states are calculated without spin–orbit coupling, which would split Ta 5d."], "structure": {"cell": {"a": 2.886, "c": 18.23}, "sites": [["Ta", "2g", 0, 0, 0.1037], ["Ta", "2g", 0, 0, 0.3118], ["Rh", "1c", 0.5, 0.5, 0], ["Rh", "2h", 0.5, 0.5, 0.2078], ["Rh", "2h", 0.5, 0.5, 0.4103], ["Zn", "1b", 0, 0, 0.5]], "relaxed_in": "r²SCAN", "starting_structure": "a calculated one from the Alexandria database"}, "values": {"filled_shells": {"Ta 5d": {"electrons_per_atom": 3.9, "centre_eV": -2.74, "lower_mark_eV": -5.1, "upper_mark_eV": -0.4}, "Rh 4d": {"electrons_per_atom": 8.3, "centre_eV": -3.06, "lower_mark_eV": -5.0, "upper_mark_eV": -1.2}, "Zn 3d": {"electrons_per_atom": 10.0, "centre_eV": -7.08, "lower_mark_eV": -7.4, "upper_mark_eV": -6.1}}, "states_at_the_fermi_level_per_eV_per_atom": 0.73, "mean_states_per_eV_per_atom_in_ranges_from_the_fermi_level": {"−1.5 to 0 eV": 0.82, "−0.3 to 0 eV": 0.76, "0 to 0.3 eV": 0.72, "0 to 1.5 eV": 0.58}, "shares_at_the_fermi_level_percent": {"Ta 5d": 56, "Rh 4d": 30, "the rest": 14}, "states_at_the_fermi_level_per_eV_per_atom_of_its_element": {"Ta 5d": 1.02, "Rh 4d": 0.44, "Zn 3d": 0.014}}, "ground_state": {"method": "r²SCAN", "program": "our DFT code", "energy_above_hull_meV_per_atom": 63, "magnetic_order": "none"}, "notes_on_the_results": {"notes": ["Within 1.5 eV of the Fermi level the density of states, per eV and atom and averaged over about 0.1 eV, is highest (0.99) at the lower end of that range. Within 1.5 eV of the Fermi level it is lowest (0.49) at +1.30 eV."]}, "run_times": {"this_property": ["Our DFT code, r²SCAN single point with density of states (10 atoms, 432 k-points, 2,116-point k-mesh for the density of states): 20 s on 16 vCPUs (AMD EPYC)."]}}